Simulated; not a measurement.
{"molecule": "GeCl4", "what": "The cross section and rate for the ionisation of germanium tetrachloride by electrons, with its polarisability, in the gas", "formula": "Cl4Ge", "about": "Each species is calculated as one molecule in vacuum, in its lowest form found. Molecules are chosen to fill series, and some have never been made.", "series": ["The ions of MCl4, in the gas", "The ions of GeCl3X, in the gas", "The ions of GeX4, in the gas", "The ions of GeH₄₋ₙClₙ, in the gas", "The ions of GeMe₄₋ₙClₙ, in the gas", "The ions of GeEt₄₋ₙClₙ, in the gas", "The ions of GeF₄₋ₙClₙ, in the gas", "The ions of GeClₙ, in the gas", "The ions of GeCl₄₋ₙBrₙ, in the gas", "The ions of GeCl₄₋ₙIₙ, in the gas", "The ions of GeCl₄₋ₙ(NCO)ₙ, in the gas", "The ions of GeCl₄₋ₙ(NH2)ₙ, in the gas", "The ions of GeCl₄₋ₙ(NHMe)ₙ, in the gas", "The ions of GeCl₄₋ₙ(NMe2)ₙ, in the gas", "The ions of GeCl₄₋ₙ(OH)ₙ, in the gas", "The ions of GeCl₄₋ₙ(OMe)ₙ, in the gas", "The ions of GeCl₄₋ₙ(OEt)ₙ, in the gas", "The ions of GeCl₄₋ₙ(SMe)ₙ, in the gas"], "method": {"structure": "The lowest form found of the neutral, a singlet, from starts that the learned potential OrbMol-v2 proposed. It was relaxed in ωB97X-D3(BJ), in PySCF.", "cross_section": "The binary-encounter-Bethe (BEB) model of Kim and Rudd (Phys. Rev. A 50, 3954), a formula with no fitted constant, on the binding and kinetic energies of Hartree–Fock orbitals from PySCF 2.15.1. Those are in def2-TZVP. The level with the largest share (94%) of the orbital that ωB97X-D3(BJ)'s ion lacks is moved to ωB97M-V's vertical ionisation energy, as is any that lies above that, and the others keep Hartree–Fock's energies, which are often too deep. The rates depend strongly on those levels, so they're rougher than the peak. It's the total over all the ions that a collision gives, but leaves out excitation followed by autoionisation. Orbitals of like energies are listed together. Atoms beyond Ne have that basis uncontracted, and SBKJC core potentials, after Huo and Kim (Chem. Phys. Lett. 319, 576). Ionisation from those cores is left out.", "on_G₀W₀'s_levels": "The same sum, on ωB97X-D3(BJ)'s orbitals in that basis, with their binding energies from PySCF's G₀W₀ (density-fitted, by analytic continuation), and with no level moved. Each estimates a band of the photoelectron spectrum, without spin–orbit coupling, though beyond about 20 eV a real band often breaks up into satellites. Levels that DFT puts deeper than 40 eV only keep DFT's energies, and are marked so. A level's make-up is Löwdin's, in the free atoms' orbitals.", "dipole_and_polarisability": "ωB97M-V without its VV10 term, in PySCF, with all electrons in x2c-TZVPPall and diffuse functions. The polarisability is the electronic part alone, from the dipole in small static fields."}, "checks_against_measurements": ["On 13 measured peak cross sections of main-group molecules (etchants, CO2 and halides of Si, Ga, Ge and Sn), BEB on Hartree–Fock's levels is off by a mean of 1.54 Å² (20.6%), and it misses the limits that were set beforehand (20% in values, 50% in their differences, and 85% of those with the right sign). Its mean signed error is -9.8%, and its largest is 3.71 Å². Its differences between related molecules are 38% off, and 10 of the 11 that are clearly not zero have the right sign. On those 13, BEB on G₀W₀'s levels is off by 22.7%, and misses the limits too. On 7 more (alcohols, oxides of nitrogen and C2H2), which are too few to judge, the two are off by 12.5% and 20.6%, or 16.1% and 19.5% with a rough value for SiMe4.", "The rates, and the cross sections away from the peak, aren't checked.", "On 240 measured photoelectron bands up to 20 eV, of 50 small closed-shell molecules with no metal (matched in order), G₀W₀ is off by a mean of 0.24 eV (1.6%) and at most 1.0 eV, which passes the limit of 3% that was set beforehand. On 58 measured first bands of closed shells, many with heavy atoms, G₀W₀ is off by a mean of 0.15 eV (1.3%) and at most 0.5 eV, which passes the limit of 3% that was set beforehand. Radicals' aren't checked.", "On 16 measured polarisabilities (of hydrides, halides, three metallocenes and OsO4), ωB97M-V is off by a mean of 0.31 Å³ (3.6%), which passes the limit of 6% that was set beforehand, as do its trends. It had no case like this one, so this counts as unchecked."], "vertical_ionisation_energy_eV": {"ωB97M-V": 12.06, "PBE0-D3(BJ)": 11.54, "r²SCAN-D4": 11.19, "B2GP-PLYP-D3(BJ)": 11.88, "CCSD(T)": 12.12}, "Hartree–Fock_orbitals_[binding_eV,kinetic_eV,electrons]": [[13.0, 24.7, 6, "moved to the ionisation energy"], [13.5, 23.9, 6], [14.0, 22.0, 4], [15.9, 20.4, 6], [20.1, 17.2, 2], [30.3, 14.7, 6], [31.8, 11.9, 2]], "BEB_cross_section_Å²": {"15 eV": 1.32, "20 eV": 4.91, "30 eV": 9.84, "50 eV": 13.8, "70 eV": 14.5, "100 eV": 14.0, "200 eV": 10.8, "500 eV": 6.18, "1000 eV": 3.7}, "its_peak": {"eV": 71, "Å²": 14.5}, "BEB_rate_coefficient_for_Maxwellian_electrons_m³_per_s": {"kT = 2 eV": {"value": 1.8e-16, "with_the_methods'_highest_and_lowest_ionisation_energies": [1.7e-16, 2.5e-16]}, "kT = 3 eV": {"value": 2e-15, "with_the_methods'_highest_and_lowest_ionisation_energies": [2e-15, 2.5e-15]}, "kT = 5 eV": {"value": 1.6e-14, "with_the_methods'_highest_and_lowest_ionisation_energies": [1.6e-14, 1.9e-14]}, "kT = 10 eV": {"value": 9.5e-14, "with_the_methods'_highest_and_lowest_ionisation_energies": [9.5e-14, 1e-13]}}, "on_G₀W₀'s_levels": {"G₀W₀_levels_[binding_eV,kinetic_eV,electrons,make-up]": [[12.3, 25.0, 6, "100% Cl 3p"], [12.8, 24.0, 6, "99% Cl 3p"], [13.2, 22.1, 4, "99% Cl 3p"], [15.0, 20.4, 6, "76% Cl 3p"], [18.6, 17.2, 2, "49% Cl 3p, 26% Ge 4s"], [25.7, 14.9, 6, "86% Cl 3s"], [27.2, 11.6, 2, "72% Cl 3s, 23% Ge 4s"]], "BEB_cross_section_Å²": {"15 eV": 1.63, "20 eV": 5.67, "30 eV": 11.0, "50 eV": 15.2, "70 eV": 15.9, "100 eV": 15.2, "200 eV": 11.6, "500 eV": 6.61, "1000 eV": 3.95}, "its_peak": {"eV": 68, "Å²": 15.9}, "BEB_rate_coefficient_for_Maxwellian_electrons_m³_per_s": {"kT = 2 eV": 2.1e-16, "kT = 3 eV": 2.3e-15, "kT = 5 eV": 1.9e-14, "kT = 10 eV": 1.1e-13}, "agreement": "Its first level, at 12.28 eV, is 2% above ωB97M-V's vertical ionisation energy without its spin–orbit shift. Its peak is 9% above that on Hartree–Fock's levels, and its rate at kT = 3 eV is 17% above theirs."}, "in_ωB97M-V": {"dipole_moment_D": 0.01, "mean_polarisability_Å³": 12.5}, "atoms_in_ωB97X-D3(BJ)_Å": "Ge 0.000 0.000 0.000; Cl -0.203 1.576 -1.385; Cl -1.103 0.445 1.740; Cl 2.033 -0.248 0.501; Cl -0.730 -1.783 -0.855", "run_times": ["ωB97X-D3(BJ) relaxations of a neutral species, with its vibrations, and its single points in four functionals and with spin–orbit coupling, and its ions at that structure, its Hartree–Fock orbitals and its dipole in small fields, in PySCF (5 atoms): 581 s on 4 vCPUs (AMD EPYC).", "ωB97X-D3(BJ) single points of a neutral and its cation, with the neutral's Hartree–Fock orbitals and G0W0 levels, in PySCF (5 atoms): 125 s on 4 vCPUs (Intel Xeon)."]}